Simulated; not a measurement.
{"material": "amorphous SiO₂/largely crystalline HfO₂ with an oxide layer of 75% Te and 25% Sr", "family": "dipole layers between amorphous silica and largely crystalline hafnia", "design": {"dopant": "Sr", "codopant": "Te", "share": 75}, "added_cations_1e14_per_cm2": {"Sr": 1.81, "Te": 5.44}, "method": "Learned potentials made this structure. NEP89 quenched the two films, and PET-MAD relaxed them, and then, with every mass set to 25 u, melted the middle of the stack at 5000 K, held it at 3200 K for 4.5 ps, cooled it to 1400 K in 9 ps and then to 100 K, and relaxed it. r²SCAN at 500 eV (PAW, Γ point, dipole correction) then relaxed it for up to 12 steps, towards 0.12 eV/Å. Atoms tagged 0 stayed where the potentials put them, and those tagged 2 moved as one body. The undoped stacks' and crystalline oxides' values were calculated beforehand in the DFT code, with the same PAW files. A threshold shift is the vacuum step of a blank, which is the same stack with a layer of HfO₂, less this stack's.", "check_against_measurements": "This method missed its check: for six elements, differences between mean shifts were 0.32 V off, where 0.25 was allowed and predicting no change gives 0.44. That supports a large change's direction, and not its size. The other quantities are unchecked. Measured with Sr alone, in other stacks: the most negative of five caps of unknown dose (Kirsch et al., Applied Physics Letters, 2008), whose shifts were 0.25 to 0.6 V in size (Sivasubramani et al., VLSI Symposium 2007). No measured shift was compared for Te.", "limits": "There is no silicon channel, gate metal or fixed charge, and the layer was put at the interface by hand. The potentials have no explicit long-range electrostatics. PET-MAD's energies favour large dipoles more than r²SCAN's do, so it probably exaggerates differences between layers. The slab's free faces can set its gap. The melt's height is fixed by an assumed volume for each oxide, which the added thickness mostly repeats.", "note": "This is one small glass. Its step scatters from glass to glass by 0.6 to 1.2 V, depending on the layer, so only the mean of many is a prediction. A state's shares are as the DFT code divides it among the atoms, and another division would give other shares.", "zero_of_the_shifts": "The blank only adds HfO₂ to HfO₂, which should shift nothing, yet its vacuum step lies 0.26 ± 0.05 V from that of the stack with no layer, for an unknown cause. So the zero of these shifts is unsure by about that much, and those from the blank were mostly more negative than the measured ones.", "threshold_shift_of_all_cells_V": {"mean": -0.873, "standard_error": 0.079, "cells": 127, "mean_from_the_stack_with_no_layer": -0.61}, "r2SCAN": {"vacuum_step_hafnia_less_silica_eV": -0.715, "slab_gap_eV": 3.317, "highest_filled_state_shares": {"O": 0.94, "Si": 0.0, "Hf": 0.05, "Te": 0.01, "Sr": 0.0}, "lowest_empty_state_shares": {"O": 0.43, "Si": 0.04, "Hf": 0.0, "Te": 0.52, "Sr": 0.01}, "threshold_shift_V": -0.925, "largest_force_left_eV_per_angstrom": 0.034, "dopants": {"Sr": {"effective_coordination_number": 4.55, "oxygen_bond_angstrom": 2.467, "share_of_its_oxygens_on_Si": 0.73, "share_of_its_oxygens_on_Hf": 0.18}, "Te": {"effective_coordination_number": 3.33, "oxygen_bond_angstrom": 1.935, "share_of_its_oxygens_on_Si": 0.33, "share_of_its_oxygens_on_Hf": 0.44}}, "Si_O_Si_bridges": 41, "oxygens_on_one_Si": 14, "O_O_bonds": 0}, "HSE06_on_that_structure": {"vacuum_step_hafnia_less_silica_eV": -0.818, "slab_gap_eV": 4.381}, "structure_from_the_learned_potentials": {"cell_angstrom": [10.5, 10.5, 30.0], "elements": "O O Si O Si O Si O O O O Si O Si O O Si O O O O O O Si O O O O Si O O O Si Si Si O O Si O O Si O Si O O Si Si O O Si O Si Si O Si Si O O O O O O O O O O O Si O O Si Si O O Hf Hf O O O Hf Hf O O O O Hf Hf O Hf O Hf Hf O O O O O O O Hf Hf O O O O O O O O O Hf Hf O O O Hf Hf O O Hf O Hf O O O O Hf O Hf Hf O Hf Hf O O O O O Hf O Hf O O O O O O O Te O O O Sr O Te Sr Te O O O O Te Te O O Te", "tags": "0000110011101101010100000011000010000101101100111010111101000110010010101112212211121221222121112122111121111221121212222122211122211222121212211111111111111111111111", "positions_angstrom": [[2.664, 7.051, 7.616], [5.564, 3.476, 8.087], [6.219, 0.589, 7.117], [2.446, 10.055, 9.027], [0.963, 4.148, 14.517], [6.535, 0.739, 10.699], [6.163, 3.412, 6.586], [1.375, 8.033, 5.583], [3.738, 9.148, 11.566], [4.715, 6.742, 12.382], [6.702, 5.889, 10.101], [8.824, 4.387, 7.404], [3.099, 10.213, 14.034], [6.427, 4.363, 10.654], [7.292, 1.156, 8.229], [0.136, 7.92, 12.504], [5.41, 6.345, 6.093], [4.107, 7.24, 9.867], [6.736, 7.254, 5.784], [0.152, 9.874, 10.314], [0.376, 8.959, 7.834], [8.032, 5.595, 8.084], [9.531, 3.603, 8.645], [0.558, 3.048, 8.667], [3.46, 4.846, 8.665], [6.916, 9.828, 6.382], [2.38, 4.782, 14.422], [7.321, 3.228, 9.947], [0.179, 8.973, 6.236], [4.008, 6.889, 5.399], [3.392, 2.081, 8.687], [5.607, 4.732, 5.769], [1.055, 2.595, 11.913], [7.649, 8.38, 6.574], [3.836, 6.4, 8.543], [9.908, 4.815, 6.264], [5.872, 1.86, 6.12], [9.686, 0.325, 11.153], [5.21, 6.528, 7.692], [1.33, 7.673, 9.917], [0.132, 1.869, 16.497], [7.77, 8.082, 8.185], [4.744, 7.831, 11.263], [9.026, 7.123, 10.194], [9.162, 8.438, 5.937], [3.307, 0.58, 8.065], [7.798, 6.742, 9.178], [8.479, 9.989, 11.9], [7.626, 6.572, 13.431], [0.934, 4.253, 6.158], [0.404, 3.734, 12.944], [4.21, 3.451, 8.951], [7.496, 1.65, 9.739], [6.694, 4.244, 12.228], [1.109, 9.16, 9.245], [6.844, 9.929, 11.657], [0.987, 2.714, 5.537], [4.863, 3.784, 10.456], [1.383, 4.032, 7.688], [1.86, 5.415, 5.525], [4.829, 0.07, 7.813], [0.932, 3.003, 10.27], [9.021, 1.354, 10.134], [2.594, 0.757, 6.61], [7.766, 3.491, 6.605], [10.26, 0.308, 16.135], [0.278, 0.039, 5.729], [2.464, 6.873, 5.996], [6.247, 8.569, 10.975], [0.528, 1.597, 7.918], [0.111, 6.554, 16.316], [1.073, 1.298, 6.388], [9.074, 1.814, 19.063], [6.2, 4.981, 18.492], [9.456, 4.96, 20.321], [2.445, 8.653, 24.18], [0.975, 8.656, 22.787], [3.627, 5.88, 18.704], [8.946, 8.664, 22.58], [2.447, 1.651, 24.18], [8.986, 8.812, 20.338], [7.833, 6.318, 20.093], [7.715, 3.677, 20.849], [1.299, 10.404, 24.601], [10.054, 0.102, 20.907], [2.446, 5.149, 24.178], [10.363, 3.402, 23.065], [2.348, 0.305, 20.344], [7.7, 5.155, 24.164], [3.744, 6.902, 24.55], [5.109, 6.904, 23.075], [4.12, 1.673, 20.21], [3.743, 10.402, 24.555], [7.478, 10.142, 20.564], [7.578, 0.333, 17.533], [4.449, 0.702, 18.522], [8.946, 1.654, 22.582], [7.754, 6.049, 15.875], [0.978, 5.152, 22.782], [5.107, 10.403, 23.077], [2.942, 5.201, 20.482], [4.857, 8.501, 19.038], [10.316, 8.062, 15.757], [2.464, 2.975, 20.121], [3.692, 8.657, 22.594], [4.952, 6.524, 21.007], [10.1, 7.068, 20.814], [4.797, 3.619, 20.913], [2.326, 7.171, 20.698], [6.221, 8.654, 22.781], [5.11, 3.402, 23.074], [8.065, 1.643, 20.766], [10.296, 3.162, 20.969], [6.224, 1.652, 22.788], [5.895, 4.577, 14.701], [10.365, 6.904, 23.063], [3.338, 8.996, 20.44], [8.996, 6.907, 24.533], [6.553, 10.401, 24.599], [7.698, 8.655, 24.166], [8.949, 5.155, 22.579], [7.562, 6.346, 17.984], [1.299, 3.404, 24.601], [8.995, 10.406, 24.543], [3.695, 1.65, 22.594], [10.26, 8.956, 18.755], [9.043, 9.358, 17.027], [7.774, 8.462, 18.557], [7.701, 1.652, 24.17], [10.361, 10.406, 23.067], [3.744, 3.399, 24.55], [6.182, 10.241, 18.92], [0.876, 1.69, 19.889], [6.224, 5.155, 22.78], [6.554, 3.407, 24.595], [1.302, 6.901, 24.596], [4.859, 10.335, 20.98], [8.994, 3.405, 24.536], [0.936, 7.191, 19.009], [3.695, 5.149, 22.594], [6.217, 5.059, 20.425], [0.977, 1.654, 22.785], [6.555, 6.905, 24.594], [0.972, 5.222, 19.712], [9.657, 6.588, 17.706], [9.166, 2.647, 16.437], [5.897, 7.246, 17.03], [8.762, 4.382, 18.449], [6.6, 7.401, 15.042], [7.743, 8.793, 15.564], [6.32, 1.702, 19.752], [2.441, 8.527, 18.602], [4.108, 4.498, 12.996], [0.127, 1.184, 12.178], [0.169, 6.745, 11.14], [0.741, 9.637, 14.144], [7.58, 4.729, 13.976], [1.522, 6.566, 17.121], [0.894, 2.689, 15.32], [10.458, 5.28, 15.269], [0.898, 1.873, 17.92], [4.048, 0.261, 12.58], [3.904, 7.451, 17.651], [5.962, 10.152, 13.021], [2.577, 2.329, 12.254], [7.885, 2.708, 17.824]]}, "structure_after_r2SCAN": {"cell_angstrom": [10.5, 10.5, 30.0], "elements": "O O Si O Si O Si O O O O Si O Si O O Si O O O O O O Si O O O O Si O O O Si Si Si O O Si O O Si O Si O O Si Si O O Si O Si Si O Si Si O O O O O O O O O O O Si O O Si Si O O Hf Hf O O O Hf Hf O O O O Hf Hf O Hf O Hf Hf O O O O O O O Hf Hf O O O O O O O O O Hf Hf O O O Hf Hf O O Hf O Hf O O O O Hf O Hf Hf O Hf Hf O O O O O Hf O Hf O O O O O O O Te O O O Sr O Te Sr Te O O O O Te Te O O Te", "tags": "0000110011101101010100000011000010000101101100111010111101000110010010101112212211121221222121112122111121111221121212222122211122211222121212211111111111111111111111", "positions_angstrom": [[2.664, 7.051, 7.616], [5.564, 3.476, 8.087], [6.219, 0.589, 7.117], [2.446, 10.055, 9.027], [0.884, 4.158, 14.37], [6.545, 0.73, 10.704], [6.163, 3.412, 6.586], [1.375, 8.033, 5.583], [3.799, 9.316, 11.467], [4.583, 6.846, 12.368], [6.682, 5.875, 10.08], [8.824, 4.387, 7.404], [3.199, 10.128, 14.031], [6.414, 4.346, 10.627], [7.292, 1.156, 8.229], [0.155, 7.844, 12.448], [5.41, 6.345, 6.093], [4.086, 7.284, 9.842], [6.736, 7.254, 5.784], [0.161, 9.843, 10.31], [0.376, 8.959, 7.834], [8.032, 5.595, 8.084], [9.531, 3.603, 8.645], [0.558, 3.048, 8.667], [3.46, 4.846, 8.665], [6.916, 9.828, 6.382], [2.292, 4.825, 14.333], [7.319, 3.217, 9.923], [0.179, 8.973, 6.236], [4.008, 6.889, 5.399], [3.392, 2.081, 8.687], [5.607, 4.732, 5.769], [1.059, 2.55, 11.868], [7.649, 8.38, 6.574], [3.836, 6.4, 8.543], [9.908, 4.815, 6.264], [5.872, 1.86, 6.12], [9.69, 0.3, 11.133], [5.21, 6.528, 7.692], [1.329, 7.645, 9.883], [-0.028, 1.846, 16.235], [7.77, 8.082, 8.185], [4.705, 7.911, 11.228], [9.028, 7.1, 10.185], [9.162, 8.438, 5.937], [3.307, 0.58, 8.065], [7.787, 6.739, 9.179], [8.492, 9.946, 11.858], [7.484, 6.555, 13.202], [0.934, 4.253, 6.158], [0.386, 3.747, 12.792], [4.21, 3.451, 8.951], [7.501, 1.639, 9.741], [6.65, 4.192, 12.193], [1.121, 9.145, 9.24], [6.864, 9.899, 11.628], [0.987, 2.714, 5.537], [4.848, 3.771, 10.447], [1.383, 4.032, 7.688], [1.86, 5.415, 5.525], [4.829, 0.07, 7.813], [0.964, 2.972, 10.239], [9.029, 1.338, 10.118], [2.594, 0.757, 6.61], [7.766, 3.491, 6.605], [10.12, 0.289, 15.85], [0.278, 0.039, 5.729], [2.464, 6.873, 5.996], [6.25, 8.554, 10.928], [0.528, 1.597, 7.918], [-0.089, 6.526, 16.096], [1.073, 1.298, 6.388], [8.842, 1.787, 18.742], [5.994, 4.988, 18.195], [9.265, 4.931, 19.976], [2.228, 8.627, 23.852], [0.758, 8.63, 22.459], [3.444, 5.869, 18.376], [8.729, 8.638, 22.252], [2.23, 1.626, 23.852], [8.765, 8.779, 20.022], [7.636, 6.312, 19.785], [7.513, 3.658, 20.521], [1.083, 10.379, 24.273], [9.853, 0.071, 20.593], [2.229, 5.124, 23.85], [10.146, 3.377, 22.737], [2.165, 0.263, 20.036], [7.483, 5.129, 23.836], [3.527, 6.876, 24.222], [4.892, 6.878, 22.746], [3.923, 1.647, 19.862], [3.526, 10.377, 24.227], [7.278, 10.124, 20.226], [7.371, 0.352, 17.209], [4.248, 0.678, 18.172], [8.729, 1.628, 22.254], [7.659, 6.143, 15.609], [0.761, 5.126, 22.454], [4.89, 10.378, 22.749], [2.752, 5.165, 20.161], [4.67, 8.474, 18.698], [10.093, 8.027, 15.538], [2.261, 2.933, 19.818], [3.475, 8.632, 22.266], [4.75, 6.518, 20.684], [9.903, 7.039, 20.497], [4.585, 3.611, 20.572], [2.134, 7.135, 20.395], [6.004, 8.629, 22.453], [4.893, 3.377, 22.746], [7.844, 1.633, 20.449], [10.08, 3.134, 20.641], [6.007, 1.626, 22.46], [5.858, 4.571, 14.616], [10.148, 6.878, 22.735], [3.159, 8.96, 20.127], [8.78, 6.881, 24.204], [6.336, 10.376, 24.271], [7.482, 8.629, 23.838], [8.732, 5.13, 22.251], [7.356, 6.335, 17.693], [1.082, 3.378, 24.273], [8.778, 10.381, 24.215], [3.479, 1.625, 22.266], [10.052, 8.938, 18.454], [8.851, 9.377, 16.728], [7.569, 8.45, 18.216], [7.484, 1.627, 23.842], [10.144, 10.381, 22.739], [3.527, 3.373, 24.222], [5.974, 10.215, 18.592], [0.679, 1.643, 19.626], [6.007, 5.129, 22.452], [6.337, 3.381, 24.267], [1.085, 6.875, 24.268], [4.671, 10.308, 20.638], [8.777, 3.379, 24.208], [0.751, 7.181, 18.743], [3.478, 5.124, 22.266], [6.02, 5.046, 20.121], [0.76, 1.629, 22.457], [6.338, 6.88, 24.266], [0.79, 5.189, 19.406], [9.489, 6.511, 17.5], [9.001, 2.602, 16.135], [5.702, 7.216, 16.702], [8.529, 4.33, 18.122], [6.429, 7.454, 14.749], [7.559, 8.843, 15.258], [6.108, 1.686, 19.416], [2.263, 8.504, 18.296], [4.072, 4.514, 12.959], [0.131, 1.156, 12.153], [0.175, 6.688, 11.082], [0.83, 9.525, 14.074], [7.54, 4.771, 13.901], [1.343, 6.568, 16.851], [0.804, 2.686, 15.128], [10.301, 5.254, 15.048], [0.707, 1.829, 17.666], [4.143, 0.304, 12.643], [3.702, 7.426, 17.324], [6.005, 10.081, 13.007], [2.573, 2.266, 12.238], [7.68, 2.65, 17.485]]}, "run_times": ["melt and quench of 2 cells with the learned potential PET-MAD, 64 runs (166 atoms): 2,461 to 4,590 s each on 4 vCPUs (AMD EPYC, Intel Xeon).", "r²SCAN relaxation, 128 runs (166 atoms): 135 to 1,340 s each on 16 vCPUs (AMD EPYC, Intel Xeon).", "HSE06 single point, 3 runs (166 atoms): 553 to 999 s each on 16 vCPUs (AMD EPYC, Intel Xeon)."]}